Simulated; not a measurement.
{"formula": "Bi2Se2Cl7", "space_group": "P4/n", "property": "Bader charges", "method": {"name": "r²SCAN+rVV10, with Bader's analysis of the density", "program": "our DFT code", "known_error": "In our tests on over 100 crystals, our DFT code's and VASP's mean charges of an element differed by 0.01 e in the median, and by about 0.3 e at most, in perchlorates, where our DFT code's match a calculation with all the electrons."}, "notes": ["Sites are numbered by element in the order of the structure's list, and are given only where an element's atoms differ by 0.05 e or more.", "A Bader charge is not an oxidation state: in a salt it's usually smaller, and in an alloy it also counts how the atoms share the space.", "Our own script averages the atoms' charges, and gives any maximum of the density on a bond between two like atoms of a non-metal or metalloid to those atoms.", "The values leave out spin–orbit coupling."], "caution": "The crystal's structure or ground state is in some doubt; see the notes after the results.", "values": {"mean_charges_e": {"Bi": 1.76, "Se": 0.34, "Cl": -0.6}, "charges_of_unlike_sites_e": {"Cl1": -0.67, "Cl2": -0.69, "Cl3": -0.59, "Cl4": -0.62, "Cl5": -0.55}, "mean_basin_volumes_Å3": {"Bi": 20.1, "Se": 25.1, "Cl": 28.0}}, "structure": {"origin_choice": 2, "cell": {"a": 10.79, "c": 9.847}, "sites": [["Bi", "8g", 0.0195, 0.6435, 0.1546], ["Se", "8g", 0.1191, 0.3263, 0.4124], ["Cl", "2a", 0.25, 0.75, 0], ["Cl", "2c", 0.25, 0.25, 0.8068], ["Cl", "8g", 0.0234, 0.8837, 0.2806], ["Cl", "8g", 0.0521, 0.1433, 0.0648], ["Cl", "8g", 0.1114, 0.8469, 0.6302]], "relaxed_in": "r²SCAN+rVV10", "starting_structure": "a calculated one from the Materials Project"}, "ground_state": {"method": "r²SCAN+rVV10", "program": "our DFT code", "energy_above_hull_meV_per_atom": 0, "magnetic_order": "none"}, "notes_on_the_results": {"notes": ["The remaining notes are on the crystal's structure and ground state.", "Spin–orbit coupling narrows the gap in r²SCAN+rVV10 little, if at all. In our tests on such compounds of Pb, Bi or Po, that gap was typically 20 to 30% narrower than HSE06's, which may itself be too wide."]}, "run_times": {"this_property": ["Our DFT code, r²SCAN+rVV10 single point with Bader charges (44 atoms, 36 k-points): 40 s on 16 vCPUs (AMD EPYC)."]}}